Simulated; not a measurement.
{"formula": "CuC2N3", "space_group": "Cmcm", "property": "point defect", "of": {"defect": "S on N's site", "site": ["N", "8f", 0, 0.1197, 0.1059]}, "method": {"name": "r²SCAN+rVV10 supercell at one k-point, searched from several starting structures in PBEsol, corrected for its size, and set against HSE06's band edges", "program": "VASP 6.6.1, with our DFT code for the band edges and the permittivity, and pydefect 0.10.1 for the correction", "known_error": "Twenty donors' levels were 0.15 eV from measured ones on average, but the seven deeper than 0.1 eV were 0.4 off and the worst 1.4; formation energies were 0.5 eV off for Schottky and Frenkel pairs, nearly all in halides, and a like calculation of neutral oxygen vacancies was 0.8 eV off."}, "notes": ["Charges from +1 to −3 were calculated, in a supercell of 108 atoms whose images lie 10.1 Å apart. There, at one mean-value k-point, away from Γ, VASP relaxed 19 defect structures with PBEsol, and then, with r²SCAN+rVV10, the best at each charge that the defect held. A relaxation stops, often at its first step in the second functional, once it is predicted to gain under 4 meV more in the first or 8 meV in the second, and that gain is counted. One that runs out of steps may have up to 50 meV left. The size correction (after Kumagai and Oba) uses a static permittivity of 4.1 to 8.4 by axis. Of two sites it is on the one that is lowest at a charge of +1, by 0.84 eV in PBEsol. Its other charges were started only there, and on another site its levels may differ.", "Only the nearest neighbours are listed, so longer bonds may be left out.", "The remaining notes are on the crystal's structure and ground state.", "The gap in r²SCAN+rVV10 is typically 20 to 30% too narrow, by our tests."], "caution": "Some of these results are doubtful; see the notes after them.", "structure": {"cell": {"a": 3.37, "b": 5.791, "c": 15.611}, "sites": [["Cu", "4a", 0, 0, 0], ["C", "8f", 0, 0.1842, 0.1767], ["N", "4c", 0, 0.2846, 0.25], ["N", "8f", 0, 0.1197, 0.1059]], "relaxed_in": "r²SCAN+rVV10", "starting_structure": "a calculated one from the Materials Cloud three-dimensional crystals database, as copied in the data set Massive Atomic Diversity"}, "values": {"stable_charges": null, "transition_levels": null, "formation_energy_with_fermi_level_at_valence_band_top_eV": null, "formation_energy_with_fermi_level_in_mid_gap_eV": null}, "ground_state": {"method": "r²SCAN+rVV10", "program": "our DFT code", "energy_above_hull_meV_per_atom": 346, "magnetic_order": "none"}, "notes_on_the_results": {"notes": ["The band edges are HSE06's, by our DFT code, 3.4 eV apart. Aligned by the mean electrostatic potential, HSE06's valence-band top lies 0.74 eV below r²SCAN+rVV10's, and its conduction-band bottom 0.36 eV above r²SCAN+rVV10's, whose gap is 2.30 eV with the supercell's settings. Unless it is said below, a deep level stays put while those edges move, so its depth changes by that edge's shift.", "The defect's levels aren't settled, since at a charge of −1 the whole cell rearranged. Started from the same rearrangement, the perfect supercell gains nothing that matters in PBEsol, so the rearrangement is the defect's own, and reaches too far for this cell.", "The study goes on without counting those runs of the defect, so none of the numbers below is settled. The perfect crystal itself may gain by the distortion that one of the defect's states sets off. As the Fermi level rises through the gap, the defect's charge goes from +1 to 0, then −1, then −2, then −3. (+1/0) lies 0.83 eV above the valence-band top and 2.57 eV below the conduction-band bottom. (0/−1) lies 2.13 eV above the valence-band top and 1.27 eV below the conduction-band bottom. (−1/−2) lies 3.15 eV above the valence-band top and 0.25 eV below the conduction-band bottom. (−2/−3) lies 3.30 eV above the valence-band top and 0.10 eV below the conduction-band bottom.", "At a charge of +1, it has 1 C at 1.54 Å and 1 Cu at 2.34 Å, where N had 1 C at 1.17 Å and 1 Cu at 1.79 Å, and lies 0.7 Å off the site, and one Cu atom has moved 1.2 Å off its site. At a charge of 0, with one unpaired electron and 71% of the atoms' spin on two Cu and one N, it has 1 C at 1.71 Å and 3 Cu at 2.23 to 2.50 Å, where N had 1 C at 1.17 Å and 1 Cu at 1.79 Å, and lies 0.9 Å off the site, and one Cu atom has moved 1.3 Å away from the defect's site. At a charge of −1, it has 1 C at 1.70 Å and 3 Cu at 2.22 to 2.40 Å, where N had 1 C at 1.17 Å and 1 Cu at 1.79 Å, and lies 0.9 Å off the site, and one Cu atom has moved 1.1 Å away from the defect's site. At a charge of −2, with one unpaired electron and 74% of the atoms' spin on three Cu and two N, it has 1 C at 1.87 Å and 2 Cu at 2.14 to 2.28 Å, where N had 1 C at 1.17 Å and 1 Cu at 1.79 Å, and lies 0.3 Å off the site, and one C atom has moved 1.5 Å off its site. At a charge of −3, it has 1 C at 1.87 Å and 2 Cu at 2.15 to 2.27 Å, where N had 1 C at 1.17 Å and 1 Cu at 1.79 Å, and lies 0.3 Å off the site, and one C atom has moved 1.4 Å off its site.", "Formation energy, not settled: 1.31 eV with the Fermi level in mid-gap (0.48 eV at the valence-band top and −0.31 eV at the conduction-band bottom), with chemical potentials, counted from the elements at 0 K, of −0.67 eV for S and 0.00 eV for N, in equilibrium with elemental Cu and solid Cu₃S₂ (structure by analogy). By these energies the crystal can't form from N₂ at 1000 K and 1 bar (−1.03 eV for N), so, of the growths that its competing phases allow, the one that needs the least of that gas is taken, whether or not it is the best. Where the energy is below zero, the defect would form until it had moved the Fermi level. These energies put the crystal 322 meV per atom above its competing phases of other formulas, so it is taken as level with them, which narrows the chemical potentials' range or fixes them.", "At a charge of −1 the defect can capture a hole from the valence-band top, which frees 2.13 eV. Its luminescence isn't settled, since its levels aren't, so these numbers are only for information. The atoms then move, by 3.6 amu^½ Å in mass-weighted distance, and give 0.31 eV to phonons, so the emission peaks at 1.82 eV. Of that relaxation, 0.09 eV is the correction for the cell's size, mostly for the ions' polarisation beyond it. The motion and its forces are only those within the cell. By the forces that set off that motion, the phonons' mean energy is 83 meV, and so the Huang–Rhys factor is 3.7. That makes the band 0.38 eV wide at half its height in the cold, and 0.39 eV at 300 K. The two states' parabolas cross 2.7 eV up, which is the classical barrier to capture without light. Any error in HSE06's gap passes into these energies.", "At a charge of −1, −2 and −3 at least one starting structure didn't settle, or rearranged the whole cell, and is left out. That near the conduction-band bottom, and at so high a charge, (−1/−2) and (−2/−3) may not lie in the gap at all, given the error of the correction for the cell's size."]}, "run_times": {"this_property": ["Our DFT code, r²SCAN single point, 2 runs (12 atoms): 7 s (288 k-points) and 9 s (60 k-points) on 4 vCPUs.", "Our DFT code, r²SCAN single point with band energies, 3 runs (12 atoms): from 5 s (60 k-points, bands at 12 k-points) to 13 s (60 k-points, bands at 106 k-points) on 4 vCPUs (Intel Xeon 6975P-C), summing to 28 s.", "Our DFT code, HSE06 single point with band energies (12 atoms, 60 k-points, bands at 2 k-points): 10 min on 16 vCPUs (AMD EPYC).", "Our DFT code, r²SCAN DFPT Γ-point phonons, permittivity and Born charges with their ground state (12 atoms, 128 k-points, further k-points of its own for the field's response): 2.3 min on 4 vCPUs (Intel Xeon Platinum 8488C).", "pydefect, finite-size charge corrections, 21 runs: 2 to 4 s each on 4 vCPUs, summing to 60 s.", "Its runs, timed or not, include those on the perfect crystal, and any on an element, but not those behind its hull of competing phases."]}}